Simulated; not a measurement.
{"series": "Loss of a proton from Pt(II) with n × ammonia, at a net charge of +2", "what_changes": "the number of ligands, n", "about": "These values are gathered from the members' own records, and the series may have further members that aren't given here. A pair of members is compared in the methods that have both. The methods disagree on it if two put it in opposite orders, each by more than any stated margin, and it's otherwise too close to tell if one is within that margin. Signs are counted likewise. A percentage is null where the mean size is within the margin. Agreement between methods doesn't show that they're right.", "quantities": [{"quantity": "pKa, with 12 outer waters", "methods_and_checks": ["Single points in def2-TZVPD and SMD water, with any CCSD(T) in a local approximation (DLPNO) and near its basis limit, on B3LYP-D4's structures and vibrations of the lowest forms that a learned potential proposed, at 25 °C. Any CCSD(T) has ωB97M-V's outer waters. All methods share their arrangements, which scatter by about 6 kJ/mol a solute, so small differences between members may be chance. Against 183 pKa values of complexes and oxoacids that were measured, or follow from measured constants, ωB97M-V's values with 12 outer waters were 1.6 powers of ten off on average (26% of their mean size), with a mean error of −0.3. The other methods' average misses were: PBE0-D3(BJ) 2.2, r²SCAN-D4 2.6, CCSD(T) 2.1 (on 81). Between like-charged cases that differ only in the ion or the ligand, the 1548 changes were off by 55% of their measured mean size, and 90% of the 1221 of a power of ten or more had the right sign. Within one oxidation state, the 563 changes were off by 80% of their measured mean size, and 85% of the 362 of a power of ten or more had the right sign. The check of ωB97M-V, whose marks were 2 powers of ten, 50% and 85%, was missed. "], "members": [{"member": "n = 1", "note": "[Pt(NH₃)(H₂O)₃]²⁺ ⇌ [Pt(NH₃)(OH)(H₂O)₂]⁺ + H⁺.", "ωB97M-V": 3.2, "PBE0-D3(BJ)": 2.3, "r²SCAN-D4": 1.0, "CCSD(T)": 2.4}, {"member": "n = 2", "note": "[Pt(NH₃)₂(H₂O)₂]²⁺ ⇌ [Pt(NH₃)₂(OH)(H₂O)]⁺ + H⁺.", "ωB97M-V": 4.7, "PBE0-D3(BJ)": 3.9, "r²SCAN-D4": 1.8, "CCSD(T)": 4.1}, {"member": "n = 3", "note": "[Pt(NH₃)₃(H₂O)]²⁺ ⇌ [Pt(NH₃)₃(OH)]⁺ + H⁺.", "ωB97M-V": 1.6, "PBE0-D3(BJ)": 1.3, "r²SCAN-D4": 0.6, "CCSD(T)": 0.8}], "agreement": {"margin": 0.5, "all methods": {"on_each_member's_sign": {"agree": 3, "disagree": 0}, "on_each_pair's_order": {"agree": 2, "disagree": 0, "too_close_to_tell": 1}}, "PBE0-D3(BJ) against ωB97M-V": {"on_each_member's_sign": {"agree": 3, "disagree": 0}, "on_each_pair's_order": {"agree": 3, "disagree": 0}, "mean_difference": -0.667, "mean_absolute_difference_as_percent_of_the_mean_size": 21.1, "mean_absolute_difference_in_changes_between_members_as_percent_of_their_mean_size": 19.4}, "r²SCAN-D4 against ωB97M-V": {"on_each_member's_sign": {"agree": 3, "disagree": 0}, "on_each_pair's_order": {"agree": 2, "disagree": 0, "too_close_to_tell": 1}, "mean_difference": -2.03, "mean_absolute_difference_as_percent_of_the_mean_size": 64.2, "mean_absolute_difference_in_changes_between_members_as_percent_of_their_mean_size": 61.3}, "CCSD(T) against ωB97M-V": {"on_each_member's_sign": {"agree": 3, "disagree": 0}, "on_each_pair's_order": {"agree": 3, "disagree": 0}, "mean_difference": -0.733, "mean_absolute_difference_as_percent_of_the_mean_size": 23.2, "mean_absolute_difference_in_changes_between_members_as_percent_of_their_mean_size": 6.5}}}, {"quantity": "pKa, with no outer waters", "methods_and_checks": ["Single points in def2-TZVPD and SMD water, with any CCSD(T) in a local approximation (DLPNO) and near its basis limit, on B3LYP-D4's structures and vibrations of the lowest forms that a learned potential proposed, at 25 °C. Each species' form was chosen by ωB97M-V, allowing for outer waters, and so needn't be its lowest without them, or in another method. Against 184 pKa values of complexes and oxoacids that were measured, or follow from measured constants, ωB97M-V's values with no outer waters were 3.7 powers of ten off on average (61% of their mean size), with a mean error of −1.6. The other methods' average misses were: PBE0-D3(BJ) 3.7, r²SCAN-D4 3.6, LC-ωPBE-D3(BJ) 3.8, CCSD(T) 4.3 (on 98). Between like-charged cases that differ only in the ion or the ligand, the 1583 changes were off by 91% of their measured mean size, and 87% of the 1256 of a power of ten or more had the right sign. Within one oxidation state, the 564 changes were off by 118% of their measured mean size, and 85% of the 363 of a power of ten or more had the right sign. The check of ωB97M-V, whose marks were 2 powers of ten, 50% and 85%, was missed. "], "members": [{"member": "n = 1", "note": "[Pt(NH₃)(H₂O)₃]²⁺ ⇌ [Pt(NH₃)(OH)(H₂O)₂]⁺ + H⁺.", "ωB97M-V": -1.6, "PBE0-D3(BJ)": 0.2, "r²SCAN-D4": -1.7, "LC-ωPBE-D3(BJ)": 1.4, "CCSD(T)": -0.7}, {"member": "n = 2", "note": "[Pt(NH₃)₂(H₂O)₂]²⁺ ⇌ [Pt(NH₃)₂(OH)(H₂O)]⁺ + H⁺.", "ωB97M-V": 1.4, "PBE0-D3(BJ)": 3.5, "r²SCAN-D4": 1.8, "LC-ωPBE-D3(BJ)": 4.2, "CCSD(T)": 2.5}, {"member": "n = 3", "note": "[Pt(NH₃)₃(H₂O)]²⁺ ⇌ [Pt(NH₃)₃(OH)]⁺ + H⁺.", "ωB97M-V": 3.1, "PBE0-D3(BJ)": 5.3, "r²SCAN-D4": 3.7, "LC-ωPBE-D3(BJ)": 5.9, "CCSD(T)": 4.0}], "agreement": {"margin": 0.5, "all methods": {"on_each_member's_sign": {"agree": 2, "disagree": 1}, "on_each_pair's_order": {"agree": 3, "disagree": 0}}, "PBE0-D3(BJ) against ωB97M-V": {"on_each_member's_sign": {"agree": 2, "disagree": 0, "too_close_to_tell": 1}, "on_each_pair's_order": {"agree": 3, "disagree": 0}, "mean_difference": 2.03, "mean_absolute_difference_as_percent_of_the_mean_size": 100.0, "mean_absolute_difference_in_changes_between_members_as_percent_of_their_mean_size": 8.5}, "r²SCAN-D4 against ωB97M-V": {"on_each_member's_sign": {"agree": 3, "disagree": 0}, "on_each_pair's_order": {"agree": 3, "disagree": 0}, "mean_difference": 0.3, "mean_absolute_difference_as_percent_of_the_mean_size": 18.0, "mean_absolute_difference_in_changes_between_members_as_percent_of_their_mean_size": 14.9}, "LC-ωPBE-D3(BJ) against ωB97M-V": {"on_each_member's_sign": {"agree": 2, "disagree": 1}, "on_each_pair's_order": {"agree": 3, "disagree": 0}, "mean_difference": 2.87, "mean_absolute_difference_as_percent_of_the_mean_size": 141.0, "mean_absolute_difference_in_changes_between_members_as_percent_of_their_mean_size": 4.3}, "CCSD(T) against ωB97M-V": {"on_each_member's_sign": {"agree": 3, "disagree": 0}, "on_each_pair's_order": {"agree": 3, "disagree": 0}, "mean_difference": 0.967, "mean_absolute_difference_as_percent_of_the_mean_size": 47.5, "mean_absolute_difference_in_changes_between_members_as_percent_of_their_mean_size": 4.3}}}]}